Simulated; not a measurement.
{"formula": "SrSnF6", "space_group": "Fm-3m", "property": "effective masses", "method": {"name": "r²SCAN without spin–orbit coupling or phonons, as the bare bands' conductivity masses, averaged over each edge's carriers at 300 K", "program": "The DFT code and BoltzTraP2 26.3.1", "known_error": "We have no test on bands as narrow as its holes', whose masses depend strongly on the functional, and whose real carriers often hop as small polarons, while in our tests the electrons' masses of 12 semiconductors were 8% off HSE06's."}, "notes": ["The distance to the next band is the least at one k-point, among the states within 0.1 eV of the edge.", "The remaining notes are on the crystal's structure and ground state.", "The gap of a halide in r²SCAN is typically 25 to 35% too narrow, by our tests."], "caution": "The crystal's structure or ground state is in some doubt; see the notes after the results.", "structure": {"cell": {"a": 8.756}, "sites": [["Sr", "4a", 0, 0, 0], ["Sn", "4b", 0.5, 0.5, 0.5], ["F", "24e", 0.275, 0, 0]], "relaxed_in": "r²SCAN", "starting_structure": "a calculated one, made by putting other elements into a structure from the Materials Project or the Crystallography Open Database and relaxing it with the learned potential PET-OMat"}, "values": {"electron_mass_mₑ": 0.74, "electron_density_of_states_mass_mₑ": 0.72, "effective_density_of_conduction_states_at_300_K_per_cm3": 1.5e+19, "conduction_bottom_at": "Γ", "distance_to_the_next_conduction_band_eV": 3.43, "hole_mass_mₑ": 7.9, "hole_density_of_states_mass_mₑ": 26, "effective_density_of_valence_states_at_300_K_per_cm3": 3.2e+21, "valence_top_at": "Γ", "distance_to_the_next_valence_band_eV": 0.0}, "ground_state": {"method": "r²SCAN", "program": "dft", "energy_above_hull_meV_per_atom": 16, "magnetic_order": "none"}, "notes_on_the_results": {"notes": ["Three bands meet at the valence top.", "The remaining notes are on the crystal's structure and ground state.", "The crystal lies 16 meV per atom above another structure of this formula, one from our own calculations in space group P4_2/m."]}, "run_times": {"this_property": ["r²SCAN single point with band energies, 4 runs (8 atoms, 4×4×4 k-mesh): from 5 s (bands at 1 k-point) to 12 s (bands at 109 k-points) on 4 vCPUs (AMD EPYC), summing to 34 s.", "r²SCAN single point with band energies, 2 runs (8 atoms, 4×4×4 k-mesh, bands at 320 k-points): 7 to 12 s each on 16 vCPUs.", "BoltzTraP2, band interpolation and Boltzmann transport (8 atoms, 7 bands, 164 irreducible k-points): 9 s on 4 vCPUs (Intel Xeon).", "Together these used 7.9 vCPU-minutes."]}}